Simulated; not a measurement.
{"formula": "Ga2GeO5", "space_group": "Cmcm", "property": "point defect", "of": {"defect": "Mg on Ga's site"}, "method": {"name": "DD-RSH-CAM supercell at one k-point, with the atoms held where r²SCAN left them after a search in PBEsol, and corrected for its size", "program": "VASP 6.6.1, with our DFT code for the band gap and the permittivities, and pydefect 0.10.1 for the correction", "known_error": "Four deep acceptors' levels were 0.4 to 1.2 eV deeper than measured."}, "notes": ["Charges from +1 to −1 were calculated, in a supercell of 80 atoms whose images lie 9.6 Å apart. There, at one mean-value k-point, away from Γ, VASP relaxed nine defect structures with PBEsol, and then, with r²SCAN, the best at each charge that the defect held. A relaxation stops, often at its first step in the second functional, once it is predicted to gain under 4 meV more in the first or 8 meV in the second, and that gain is counted. One that runs out of steps may have up to 50 meV left. The size correction (after Kumagai and Oba) uses a static permittivity of 10 to 36 by axis.", "VASP then ran DD-RSH-CAM on four of the defect's structures and on the perfect cell, with the atoms held. Those are the states that were stable in r²SCAN or might become so, and the hybrid hasn't tested any other charge. The valence-band top is the perfect cell's highest level, moved by r²SCAN's step from its k-point to the true top, and the gap of 6.1 eV is DD-RSH-CAM's by our DFT code. DD-RSH-CAM's share of exact exchange falls from 100% at short range to 27% at long range, which is the inverse of the crystal's electronic permittivity, and is half way between at 0.3 Å.", "This Mg has no valence electron left to give once the defect's charge is −1, so at +1 the further holes are on the host's atoms. Only the nearest neighbours are listed, so longer bonds may be left out.", "The remaining notes are on the crystal's structure and ground state.", "The gap in r²SCAN is typically 20 to 30% too narrow, by our tests."], "caution": "Some of these results are doubtful; see the notes after them.", "values": {"host_band_gap_eV": 6.11, "stable_charges": [1, 0, -1], "further_charges_may_be_stable": true, "transition_levels": [{"charges": "+1/0", "above_valence_band_eV": 0.96, "below_conduction_band_eV": 5.15}, {"charges": "0/-1", "above_valence_band_eV": 2.13, "below_conduction_band_eV": 3.98}]}, "structure": {"cell": {"a": 3.65, "b": 9.767, "c": 9.594}, "sites": [["Ga", "8f", 0, 0.133, 0.0678], ["Ge", "4c", 0, 0.8149, 0.25], ["O", "4c", 0, 0.2566, 0.25], ["O", "8f", 0, 0.0549, 0.6157], ["O", "8f", 0, 0.3112, 0.589]], "relaxed_in": "r²SCAN", "starting_structure": "a calculated one from the Alexandria database"}, "ground_state": {"method": "r²SCAN", "program": "our DFT code", "energy_above_hull_meV_per_atom": 56, "magnetic_order": "none"}, "notes_on_the_results": {"notes": ["As the Fermi level rises through the gap, the defect's charge goes from +1 to 0, then −1. (+1/0) lies 0.96 eV above the valence-band top and 5.15 eV below the conduction-band bottom. (0/−1) lies 2.13 eV above the valence-band top and 3.98 eV below the conduction-band bottom.", "Counting from the valence-band top, the study from r²SCAN's energies, in HSE06's gap of 4.5 eV, has (0/−1) at 1.39 eV. That puts (0/−1) 3.16 eV below HSE06's conduction-band bottom. That study's energy at a charge of 0 isn't plain r²SCAN's, whose self-interaction tends to spread a carrier. The trapped hole's energy is taken from its orbital, as calculated in the same structure without that carrier.", "At a charge of −1, it has 6 O at 1.94 to 2.34 Å, where Ga had 6 O at 1.89 to 2.30 Å. At a charge of 0, with one unpaired electron and 89% of the atoms' spin on one O, it has 6 O at 1.93 to 2.34 Å, where Ga had 6 O at 1.89 to 2.30 Å. At a charge of +1, it has 6 O at 1.90 to 2.07 Å, where Ga had 6 O at 1.89 to 2.30 Å, and lies 0.3 Å off the site.", "At a charge of +1, DD-RSH-CAM leaves a force of 1.8 eV/Å, net of any in the perfect cell, on an atom, so that state might gain up to some tenths of an eV by relaxing. With self-interaction taken out, the study in r²SCAN traps a hole 1.39 eV from the valence-band top, at a charge of 0. Methods can differ by half an eV or more on such a carrier, even on one structure.", "No starting structure put a second hole into the first one's distortion, so a state with two may lie lower than any here, which would deepen its level or add one.", "In the study in r²SCAN, the last hole at a charge of +1 is bound hardly more deeply, if at all, than one that traps itself in the perfect crystal, which gains 0.74 eV with its self-interaction avoided. So it may belong or pass to the host, and that charge may not be stable. In our tests on nine oxides of Zn, Cd or main-group metals, DD-RSH-CAM's gap was always wider than the measured one, by 0.7 eV on average. So this gap may be too wide, and levels may lie nearer one edge or both than is given."]}, "run_times": {"this_property": ["Our DFT code, r²SCAN DFPT permittivity and Born charges with their ground state (16 atoms, 81 k-points, further k-points of its own for the field's response): 11 s on 16 vCPUs (AMD EPYC).", "Our DFT code, RPA@r²SCAN dielectric matrix at one q-point with its ground state (16 atoms, 5 k-points, 713 empty bands, 150 eV screening cutoff): 18 s on 16 vCPUs (Intel Xeon).", "Our DFT code, DD-RSH-CAM single point (16 atoms, 30 k-points): 26 s on 16 vCPUs (AMD EPYC).", "Our DFT code, DD-RSH-CAM's screened stand-in single point with band energies (16 atoms, 30 k-points, bands at 3 k-points): 50 s on 16 vCPUs (Intel Xeon).", "Our DFT code, r²SCAN single point (16 atoms, 81 k-points): 7 s on 4 vCPUs (AMD EPYC).", "Our DFT code, HSE06 single point with band energies (16 atoms, 30 k-points, bands at 3 k-points): 43 s on 16 vCPUs (AMD EPYC).", "Our DFT code, r²SCAN single point with band energies (16 atoms, 108 k-points, bands at 4 k-points): 9 s on 4 vCPUs (AMD EPYC).", "Our DFT code, r²SCAN DFPT Γ-point phonons, permittivity and Born charges with their ground state (16 atoms, 81 k-points, further k-points of its own for the field's response): 37 s on 16 vCPUs (AMD EPYC).", "pydefect, finite-size charge corrections, 19 runs: 3 to 4 s each on 4 vCPUs (AMD EPYC), summing to 67 s.", "Its runs, timed or not, include those on the perfect crystal, and the semilocal search for the defect's structures."]}}